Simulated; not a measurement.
{"formula": "MnVSbO6", "space_group": "Pbcn", "property": "magnetic ground state among collinear orders", "method": {"name": "r²SCAN+U (U = 1.7 eV on Mn and 1 eV on V)", "program": "dft", "known_error": "On oxides and halides with a U in our tests, it told rightly whether a magnet has a net moment or is an antiferromagnet in 158 of 184, missed measured ordered moments by 0.3 μB on average, and gave an order to 10 of 11 that really have none. Its competing phases and elements may have used one too. Put on one zero, their energies agreed within 0.13 meV per atom in nine of ten, but about one magnetic run in fifty ended in another state."}, "notes": ["The moments are spins alone, and a site's is that within a sphere whose radius is about 0.4 of its atom's shortest bond.", "The values with spin–orbit coupling rest on a further run, with no atom moved and the spins started along c. All the others leave it out.", "In our tests on oxides of divalent Mn or Ni, the gap in r²SCAN with a U was mostly too narrow, by up to 1.8 eV."], "caution": "Some of these results are doubtful; see the notes after them.", "values": {"magnetic_order": "ferromagnetic", "kind_of_order_is_decided_in_this_method": false, "net_moment_μB_per_formula_unit": 5.0, "magnetisation_T": 0.59, "site_moments_μB": {"Mn": 4.14, "V": 0.21}, "with_spin_orbit": {"sizes_of_spin_moments_μB": {"Mn": 4.14, "V": 0.21}, "net_spin_moment_μB_per_formula_unit": 5.0}, "without_it_on_the_same_k_points": {"sizes_of_spin_moments_μB": {"Mn": 4.14, "V": 0.21}, "net_spin_moment_μB_per_formula_unit": 5.0}, "list_of_orders": [{"order": "spins opposed in half of the Mn–Mn pairs at 3.19 Å, all at 4.66 Å and half at 7.42 Å", "energy_meV_per_magnetic_atom": -0.2}, {"order": "spins opposed in none of the Mn–Mn pairs at 3.19 Å, none at 4.66 Å and all at 7.42 Å", "energy_meV_per_magnetic_atom": 0.0}, {"order": "parallel spins", "energy_meV_per_magnetic_atom": 0}, {"order": "spins opposed in none of the Mn–Mn pairs at 3.19 Å, all at 4.66 Å and half at 7.42 Å", "energy_meV_per_magnetic_atom": 0.0}, {"order": "spins opposed in all of the Mn–Mn pairs at 3.19 Å, none at 4.66 Å and all at 7.42 Å", "energy_meV_per_magnetic_atom": 0.7}]}, "structure": {"cell": {"a": 4.658, "b": 17.191, "c": 4.96}, "sites": [["Mn", "4c", 0, 0.0583, 0.25], ["V", "4c", 0, 0.3983, 0.25], ["Sb", "4c", 0, 0.7184, 0.25], ["O", "8d", 0.204, 0.3673, 0.5573], ["O", "8d", 0.2453, 0.2947, 0.0752], ["O", "8d", 0.2485, 0.4571, 0.1111]], "relaxed_in": "r²SCAN+U (U = 1.7 eV on Mn and 1 eV on V)", "starting_structure": "a measured one from the Crystallography Open Database"}, "ground_state": {"method": "r²SCAN+U", "program": "dft", "energy_above_hull_meV_per_atom": 0}, "notes_on_the_results": {"notes": ["By their coarse meshes of k-points, the list's energies can be several meV off.", "The lowest orders that were compared lie within 1 meV per magnetic atom of each other, so in this method the crystal would order only below about 10 K, if at all, unless other pairs of spins couple more strongly.", "The magnetic order is undecided, since the lowest states are too close to rank with confidence. One of them has a net moment of 2.5 μB per formula unit, and the values are for another.", "This is the lowest state found from nine collinear starts. The list's distances and energies, per Mn, are from rougher runs with fewer k-points, on the structure relaxed from parallel spins. The differences below zero are too small for those runs to tell, and weren't followed up. In the rougher runs, an opposed order at +0.7 meV per Mn has a gap in r²SCAN+U that is 0.53 eV wider than parallel spins'. The list leaves out further states, from +0.4 up."]}}